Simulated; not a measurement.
{"formula": "CeNbGe3", "space_group": "P6_3/mmc", "property": "electric field gradients and quadrupole couplings", "method": {"name": "r²SCAN", "program": "dft", "known_error": "In our tests on 74 crystals, none a known magnet or with a U, 83 quadrupole couplings lay typically 10% from the measured ones, but small ones can be far off, and in four salts with nearly degenerate d orbitals Fe's Mössbauer splittings were mostly 1.6 to 3 times too large."}, "notes": ["The gradients are for atoms at rest. Vzz is the tensor's principal value of largest size. A coupling is the size of eQVzz/h, for the isotope's tabulated quadrupole moment Q (Stone, IAEA, INDC(NDS)-0833, 2021).", "Spin–orbit coupling is left out, which can move the gradients at and beside Ce. In our tests it moved some heavy elements' by next to nothing, and Bi's in Bi₂Se₃ by over half.", "The remaining notes are on the crystal's structure and ground state.", "r²SCAN leaves the 4f electron of trivalent Ce at the Fermi level, which can make an insulator a metal. A partly filled 4f shell has several states in r²SCAN, and a calculation can end in one that is up to 0.1 eV per atom above the lowest.", "r²SCAN can give a metal moments that are too large, or that the real one lacks, and can choose the wrong order."], "caution": "Some of these results are doubtful; see the notes after them.", "values": {"sites": {"Ce": {"Vzz_1e21_V_per_m2": null}, "Nb": {"Vzz_1e21_V_per_m2": -5.67, "asymmetry": 0.0, "Vzz_axis": "along c (towards a neighbouring Nb)", "isotope": "93Nb", "quadrupole_coupling_size_MHz": 43.9, "highest_NQR_line_MHz": 7.31}, "Ge": {"Vzz_1e21_V_per_m2": 4.04, "asymmetry": 0.25, "isotope": "73Ge", "quadrupole_coupling_size_MHz": 19.2, "highest_NQR_line_MHz": 3.18}}}, "structure": {"cell": {"a": 6.334, "c": 5.86}, "sites": [["Ce", "2c", "1/3", "2/3", 0.25], ["Nb", "2a", 0, 0, 0], ["Ge", "6h", 0.7992, 0.5984, 0.25]], "relaxed_in": "r²SCAN", "starting_structure": "a calculated one from the Alexandria database"}, "ground_state": {"method": "r²SCAN", "program": "dft", "energy_above_hull_meV_per_atom": 0, "magnetic_order": "antiferromagnetic", "kind_of_order_is_decided_in_this_method": false}, "notes_on_the_results": {"notes": ["In 10²¹ V/m², Vzz comes out as −2.86 (asymmetry 0.00) at Ce. That isn't given as a value, since the f shell may be partly filled, and this calculation can't be relied on for which of its orbitals are filled.", "By Löwdin's projections, Nb's d orbitals hold 4.44 electrons, and dxy + dx²−y² − (dxz + dyz)/2 − dz² is −0.03, with z along the axis of Vzz. These counts move charge from anions to cations, so they compare only between sites with like neighbours, and to about 0.03 electron. A positive imbalance makes Vzz more positive, but uneven p orbitals, which aren't counted, often outweigh it.", "At Ge, a coarser mesh of k-points may change the gradient by up to a quarter, or by 0.04 × 10²¹ V/m² where it is small.", "The gradients are those of the magnetic state, whose order, uneven filling of the orbitals or slight distortion can give a site a gradient or an asymmetry that the structure's symmetry forbids. Where it makes a site's atoms differ, the largest is given. Vzz runs from −5.67 to −5.20 at Nb. An NQR line leaves out the hyperfine field of that order, which would split it.", "The remaining notes are on the crystal's structure and ground state.", "The magnetic order is undecided, since the lowest states are too close to rank with confidence."]}, "run_times": {"this_property": ["r²SCAN single point with electric field gradients, 2 runs (20 atoms, spin-polarised): 82 s (243 k-points) and 2.0 min (576 k-points) on 16 vCPUs (Intel Xeon).", "r²SCAN single point (20 atoms, 320 k-points, spin-polarised): 94 s on 16 vCPUs (Intel Xeon).", "Together these used 79 vCPU-minutes."]}}